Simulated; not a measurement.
{"formula": "SrS", "space_group": "Fm-3m", "property": "the band gap in LAK, TASK, mTASK or HLE17, semilocal stand-ins for a hybrid", "method": {"name": "a meta-GGA made for gaps, starting from the crystal as relaxed in r²SCAN+rVV10", "program": "VASP 6.6.1", "settings": {"functional": "mTASK"}, "run_in": "mTASK", "in_general": "Each meta-GGA is self-consistent on the ground state's structure and magnetic order, without spin–orbit coupling. In our tests against measured gaps, mean errors for s–p semiconductors and wide-gap insulators were: TASK +0.1 and −0.5 eV, mTASK +0.4 and +0.5, LAK −0.2 and −2.4, HLE17 −0.3 and −1.7, and r²SCAN −0.6 and −2.5. All were low for oxides with empty d shells, and TASK averaged −0.7 in oxides and fluorides. VASP gives the levels, and our own scripts find the band edges. Any check in GPAW calls Libxc through a wrapper of our own for LAK and HLE17, and makes some of its PAW files afresh."}, "values": {"band_gap_in_mTASK_in_eV": 4.53, "excess_of_the_least_direct_gap_over_the_band_gap_in_mTASK_in_eV": 0.47}, "structure": {"cell": {"a": 6.017}, "sites": [["Sr", "4a", 0, 0, 0], ["S", "4b", 0.5, 0.5, 0.5]], "relaxed_in": "r²SCAN+rVV10", "starting_structure": "a measured one from the Crystallography Open Database"}, "notes_on_the_results": {"notes": ["Band gap in mTASK, by VASP, on the structure that r²SCAN+rVV10 gave: 4.53 eV, indirect, from Γ to X. The least direct gap is 4.99 eV, at X.", "Band gap in r²SCAN+rVV10 itself, by our DFT code in the ground state: 2.85 eV, indirect, from Γ to X."]}, "run_times": {"this_calculation": ["VASP, mTASK ground state and band-edge search (2 atoms, 6×6×6 k-mesh): 41 s on 16 vCPUs (AMD EPYC)."]}}